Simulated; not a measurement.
{"formula": "NaV2O6H", "space_group": "C2/c", "property": "band gap", "method": {"name": "HSE06, without phonons or spin–orbit coupling, but for the values that name the coupling", "program": "dft"}, "notes": ["HSE06's band edges were sought on its k-mesh, at points where the ground state's bands lie at or near their edges, and where its own levels pointed to a narrower gap. So a place that symmetry doesn't fix is usually taken from those bands, and is only rough.", "Coordinates of k are in the reciprocal axes of the conventional cell."], "values": {"band_gap_eV": 4.6, "gap_type": "indirect", "valence_top_at": "Γ", "conduction_bottom_at": "near k = (0.33, 0, −0.41)", "least_direct_gap_eV": 4.65, "least_direct_gap_at": "near k = (0.58, 0.01, −0.47)", "band_gap_with_spin_orbit_eV": 4.6}, "structure": {"cell": {"a": 10.515, "b": 9.62, "c": 5.765, "beta": 105.9}, "sites": [["Na", "4e", 0, 0.1326, 0.25], ["V", "8f", 0.235, 0.4097, 0.23], ["O", "8f", 0.0962, 0.097, 0.6801], ["O", "8f", 0.1717, 0.256, 0.1937], ["O", "8f", 0.1805, 0.495, 0.4577], ["H", "4e", 0, 0.8857, 0.25]], "relaxed_in": "r²SCAN", "starting_structure": "a calculated one from the Alexandria database"}, "ground_state": {"method": "r²SCAN", "program": "dft", "energy_above_hull_meV_per_atom": 56, "band_gap_eV": 3.41, "magnetic_order": "none"}, "notes_on_the_results": {"notes": ["Spin–orbit coupling doesn't change the gap in r²SCAN on this structure, and so is taken not to change HSE06's."], "on_the_method": {"known_error": "In our tests on 35 oxides of early transition metals to which it gave over 4 eV, HSE06's gap was always wider than the measured one, mostly an edge of absorption, by 1.0 eV on average."}}, "run_times": {"this_property": ["HSE06 single point with band energies (20 atoms, 24 k-points, bands at 8 k-points): 18 s on 16 vCPUs (Intel Xeon).", "r²SCAN+SOC single point with band energies (20 atoms, 36 k-points, with a search for the band edges over many further k-points): 19 s on 16 vCPUs (Intel Xeon).", "Together these used 9.9 vCPU-minutes.", "Of these, the runs added for a study of the band edges with spin–orbit coupling (methods run: r²SCAN+SOC) used 5.1 vCPU-minutes.", "A calculation may also rest on runs that weren't added for it."]}}